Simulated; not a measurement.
{"formula": "NiRhSn2", "space_group": "Pnnm", "property": "plasma frequency and Fermi velocity", "method": {"name": "r²SCAN", "program": "The DFT code and BoltzTraP2 26.3.1", "known_error": "In our tests on 28 metals, its plasma frequencies missed the measured ones by 13% in the median and were mostly too high, most of all in the magnets Fe and FeSn, at 1.7 and 2.6 times the measured."}, "notes": ["BoltzTraP2 interpolated the bands from 616 irreducible k-points. The sums over the Fermi surface are at 300 K, without spin–orbit coupling. The plasma frequency is Drude's, unscreened. All electrons are taken to have one mean free path λ, which isn't calculated. Correlations that make electrons heavier are left out."], "values": {"plasma_frequency_eV": 5.72, "rms_fermi_velocity_1e5_m_per_s": 7.22, "resistivity_times_mean_free_path_1e-16_ohm_m2": 11.3, "lowest_plasma_frequency_eV": 4.12, "highest_plasma_frequency_eV": 6.5, "resistivity_times_mean_free_path_along_best_axis_1e-16_ohm_m2": 9.03, "resistivity_times_mean_free_path_along_worst_axis_1e-16_ohm_m2": 20.9}, "structure": {"cell": {"a": 5.34, "b": 6.941, "c": 3.927}, "sites": [["Ni", "2a", 0, 0, 0], ["Rh", "2d", 0, 0.5, 0.5], ["Sn", "4g", 0.2556, 0.3313, 0]], "relaxed_in": "r²SCAN", "starting_structure": "a calculated one from the Alexandria database"}, "ground_state": {"method": "r²SCAN", "program": "dft", "energy_above_hull_meV_per_atom": 20, "magnetic_order": "none"}, "notes_on_the_results": {"notes": ["The plasma frequency is 6.50 eV along b, 6.24 along c and 4.12 along a, with a root mean square of 5.72. On their own k-mesh, these sums have 0.44 states per eV and atom at the Fermi level.", "The resistivity times λ is 9.03 × 10⁻¹⁶ Ω m² along c, 9.37 along b and 20.9 along a, with a harmonic mean of 11.3."]}, "run_times": {"this_property": ["r²SCAN single point with band energies (8 atoms, 280 k-points, bands at 105 k-points): 19 s on 4 vCPUs (AMD EPYC).", "r²SCAN single point with band energies, 4 runs (8 atoms, 280 k-points): from 9 s (bands at 240 k-points) to 13 s (bands at 616 k-points) on 16 vCPUs (AMD EPYC), summing to 40 s.", "BoltzTraP2, band interpolation and Boltzmann transport, 3 runs (8 atoms, 6 bands): from 6 s (240 irreducible k-points) to 12 s (616 irreducible k-points) on 4 vCPUs (AMD EPYC), summing to 25 s.", "Together these used 14 vCPU-minutes."]}}